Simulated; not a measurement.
{"formula": "Bi3MgZn2O8", "space_group": "P-1", "property": "Bader charges", "method": {"name": "r²SCAN, with Bader's analysis of the density", "program": "our DFT code", "known_error": "In our tests on over 100 crystals, our DFT code's and VASP's mean charges of an element differed by 0.01 e in the median, and by about 0.3 e at most, in perchlorates, where our DFT code's match a calculation with all the electrons."}, "notes": ["Sites are numbered by element in the order of the structure's list, and are given only where an element's atoms differ by 0.05 e or more.", "A Bader charge is not an oxidation state: in a salt it's usually smaller, and in an alloy it also counts how the atoms share the space.", "Our own script averages the atoms' charges, and gives any maximum of the density on a bond between two like atoms of a non-metal or metalloid to those atoms.", "Electrons between the atoms, as in an electride, count as an atom's unless the density has a maximum there.", "The values leave out spin–orbit coupling.", "The remaining notes are on the crystal's structure and ground state.", "Without a U, r²SCAN can turn an insulating oxide or halide with moments into a metal.", "r²SCAN can give a metal moments that are too large, or that the real one lacks, and can choose the wrong order."], "caution": "The crystal's structure or ground state is in some doubt; see the notes after the results.", "values": {"mean_charges_e": {"Bi": 1.98, "Mg": 1.76, "Zn": 1.28, "O": -1.28}, "charges_of_unlike_sites_e": {"Bi1": 2.18, "Bi2": 1.87, "O1": -1.31, "O2": -1.21, "O3": -1.3, "O4": -1.31}, "mean_basin_volumes_Å3": {"Bi": 19.3, "Mg": 4.8, "Zn": 11.2, "O": 14.8}}, "structure": {"cell": {"a": 5.295, "b": 6.393, "c": 6.637, "alpha": 100.73, "beta": 112.01, "gamma": 91.09}, "sites": [["Bi", "1a", 0, 0, 0], ["Bi", "2i", 0.2912, 0.6856, 0.5717], ["Mg", "1c", 0, 0.5, 0], ["Zn", "2i", 0.3809, 0.2423, 0.8349], ["O", "2i", 0.1342, 0.4554, 0.71], ["O", "2i", 0.1677, 0.9511, 0.7309], ["O", "2i", 0.2666, 0.7705, 0.1733], ["O", "2i", 0.3004, 0.2943, 0.1138]], "relaxed_in": "r²SCAN", "starting_structure": "a calculated one from the Materials Project"}, "ground_state": {"method": "r²SCAN", "program": "our DFT code", "energy_above_hull_meV_per_atom": 78, "magnetic_order": "ferromagnetic", "kind_of_order_is_decided_in_this_method": false}, "notes_on_the_results": {"notes": ["The remaining notes are on the crystal's structure and ground state.", "The magnetic order is undecided, since no order with opposed spins was tried.", "The ground state's Fermi level lies about 0.7 eV above a gap of about 0.3 eV, with 1 electron between them for every 14 atoms, and about 0.7 eV below a gap of about 1.3 eV, with 1 hole between them for every 14 atoms.", "By the formula's charges, its Bi has a partly filled s shell, so in the real crystal those ions may split into two valences, and have no moments. In our tests the lowest forms of BaBiO₃, SrBiO₃ and BiO₂ had two Bi sites and no moments."]}, "run_times": {"this_property": ["Our DFT code, r²SCAN single point with Bader charges (14 atoms, 448 k-points, spin-polarised): 1.9 min on 16 vCPUs (AMD EPYC)."]}}